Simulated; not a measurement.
{"material": "amorphous SiO₂/largely crystalline HfO₂ with an oxide layer of 50% La and 50% Y", "family": "dipole layers between amorphous silica and largely crystalline hafnia", "design": {"dopant": "Y", "codopant": "La", "share": 50}, "added_cations_1e14_per_cm2": {"La": 3.63, "Y": 3.63}, "method": "Learned potentials made this structure. NEP89 quenched the two films, and PET-MAD relaxed them, and then, with every mass set to 25 u, melted the middle of the stack at 5000 K, held it at 3200 K for 4.5 ps, cooled it to 1400 K in 9 ps and then to 100 K, and relaxed it. r²SCAN at 500 eV (PAW, Γ point, dipole correction) then relaxed it for up to 12 steps, towards 0.12 eV/Å. Atoms tagged 0 stayed where the potentials put them, and those tagged 2 moved as one body. The undoped stacks' and crystalline oxides' values were calculated beforehand in the DFT code, with the same PAW files. A threshold shift is the vacuum step of a blank, which is the same stack with a layer of HfO₂, less this stack's.", "check_against_measurements": "This method missed its check: for six elements, differences between mean shifts were 0.32 V off, where 0.25 was allowed and predicting no change gives 0.44. That supports a large change's direction, and not its size. The other quantities are unchecked. Measured with Y alone, in other stacks: −0.14 V for 0.1 nm of its oxide, and −0.22 V for 0.7 nm (Zheng et al., IEEE Transactions on Electron Devices, 2022).", "limits": "There is no silicon channel, gate metal or fixed charge, and the layer was put at the interface by hand. The potentials have no explicit long-range electrostatics. PET-MAD's energies favour large dipoles more than r²SCAN's do, so it probably exaggerates differences between layers. The slab's free faces can set its gap. The melt's height is fixed by an assumed volume for each oxide, which the added thickness mostly repeats.", "note": "This is one small glass. Its step scatters from glass to glass by 0.6 to 1.2 V, depending on the layer, so only the mean of many is a prediction. A state's shares are as the DFT code divides it among the atoms, and another division would give other shares.", "zero_of_the_shifts": "The blank only adds HfO₂ to HfO₂, which should shift nothing, yet its vacuum step lies 0.26 ± 0.05 V from that of the stack with no layer, for an unknown cause. So the zero of these shifts is unsure by about that much, and those from the blank were mostly more negative than the measured ones.", "threshold_shift_of_all_cells_V": {"mean": -0.47, "standard_error": 0.073, "cells": 127, "mean_from_the_stack_with_no_layer": -0.209}, "r2SCAN": {"vacuum_step_hafnia_less_silica_eV": -1.783, "slab_gap_eV": 4.073, "highest_filled_state_shares": {"O": 0.9, "Si": 0.0, "Hf": 0.01, "La": 0.07, "Y": 0.01}, "lowest_empty_state_shares": {"O": 0.41, "Si": 0.0, "Hf": 0.59, "La": 0.0, "Y": 0.0}, "threshold_shift_V": 0.29, "largest_force_left_eV_per_angstrom": 0.112, "dopants": {"La": {"effective_coordination_number": 5.1, "oxygen_bond_angstrom": 2.423, "share_of_its_oxygens_on_Si": 0.5, "share_of_its_oxygens_on_Hf": 0.44}, "Y": {"effective_coordination_number": 5.02, "oxygen_bond_angstrom": 2.238, "share_of_its_oxygens_on_Si": 0.67, "share_of_its_oxygens_on_Hf": 0.33}}, "Si_O_Si_bridges": 39, "oxygens_on_one_Si": 17, "O_O_bonds": 0}, "HSE06_on_that_structure": {"vacuum_step_hafnia_less_silica_eV": -1.938, "slab_gap_eV": 5.053}, "structure_from_the_learned_potentials": {"cell_angstrom": [10.5, 10.5, 29.0], "elements": "O Si Si O O Si Si O O Si O O Si O O O O O Si O O O O O O O O O Si O O Si O O O Si Si O O O Si O O O Si O O Si O O Si Si Si O Si O O O O Si O O Si Si Si O Si Si O O O O Hf Hf O Hf Hf O O O Hf Hf O O O O O O O O O O Hf O O O Hf Hf Hf O O O O O O Hf O Hf O O O O O O O O O Hf Hf Hf O O O Hf O O O Hf O O Hf Hf Hf O O Hf O O Hf O O Hf O Hf O La O O O La O Y O Y La O Y O O La Y O O O", "tags": "10001011111010010011000010101010111011110000100001011100011010100010011012111211221212221212222112122111222112121122222121111112121121222211112211111111111111111111", "positions_angstrom": [[10.101, 0.082, 9.819], [2.773, 7.508, 6.057], [5.548, 6.995, 6.861], [3.584, 1.217, 7.802], [2.232, 1.069, 10.238], [3.217, 6.475, 8.567], [9.423, 5.884, 10.4], [6.724, 5.645, 12.875], [4.774, 0.561, 10.193], [9.525, 2.881, 13.213], [8.488, 2.492, 9.062], [2.497, 7.604, 7.656], [6.885, 7.829, 16.266], [8.548, 8.969, 5.899], [0.393, 4.509, 6.635], [0.228, 8.955, 12.277], [6.854, 7.806, 7.373], [10.115, 5.268, 8.998], [3.56, 1.381, 9.439], [5.072, 7.959, 11.602], [9.142, 8.653, 8.469], [6.147, 5.694, 6.099], [2.276, 0.732, 5.669], [8.913, 0.657, 7.436], [8.5, 4.566, 10.803], [10.33, 0.14, 5.292], [0.558, 7.548, 14.581], [8.212, 4.478, 7.343], [0.027, 8.953, 13.979], [4.796, 1.503, 5.519], [8.417, 7.1, 10.617], [2.027, 4.667, 6.589], [3.145, 6.582, 10.147], [9.914, 4.421, 13.473], [3.973, 2.944, 9.709], [0.05, 9.358, 8.889], [5.366, 3.684, 9.592], [8.247, 2.642, 14.175], [6.599, 0.192, 12.291], [2.388, 7.764, 12.149], [6.69, 4.342, 6.8], [7.545, 0.778, 5.175], [4.416, 7.71, 5.904], [2.776, 3.269, 6.179], [6.229, 0.72, 10.855], [5.593, 3.934, 7.942], [2.401, 5.958, 5.621], [9.656, 5.201, 7.451], [9.346, 6.672, 6.84], [9.09, 2.283, 11.668], [8.824, 0.057, 5.904], [5.38, 4.861, 12.416], [0.964, 7.771, 11.358], [0.956, 8.376, 9.854], [1.202, 10.078, 5.997], [2.55, 5.073, 8.077], [4.798, 6.534, 8.221], [0.238, 6.309, 11.337], [5.515, 4.82, 10.704], [6.364, 1.635, 5.932], [6.527, 2.564, 10.545], [6.475, 1.238, 7.515], [8.206, 3.035, 10.537], [3.366, 1.736, 6.286], [7.773, 1.135, 8.498], [0.888, 9.844, 7.587], [3.763, 7.06, 11.589], [8.456, 7.984, 7.165], [6.737, 3.186, 5.687], [4.004, 5.76, 12.551], [7.318, 0.218, 9.748], [1.851, 8.677, 5.403], [4.252, 3.321, 19.721], [4.42, 2.113, 23.399], [9.264, 0.886, 16.501], [7.996, 3.344, 19.747], [0.889, 8.416, 19.578], [2.668, 0.964, 23.823], [2.614, 6.288, 16.265], [7.88, 9.762, 18.314], [2.666, 10.03, 22.295], [6.172, 10.029, 22.294], [0.801, 7.035, 18.013], [4.419, 3.366, 21.817], [6.665, 9.435, 16.142], [6.171, 8.656, 23.764], [9.67, 8.655, 23.775], [7.93, 8.618, 21.812], [6.135, 9.72, 20.193], [2.667, 6.217, 23.824], [6.052, 7.141, 19.532], [4.419, 0.641, 22.008], [9.667, 4.775, 22.3], [7.919, 5.894, 22.004], [6.17, 0.964, 23.822], [4.375, 9.643, 18.081], [7.774, 8.314, 19.635], [4.419, 7.363, 23.396], [2.439, 5.716, 18.161], [0.911, 8.617, 21.812], [7.922, 3.368, 21.815], [9.859, 9.808, 20.049], [6.105, 4.214, 20.098], [0.849, 4.43, 18.117], [0.918, 0.644, 22.006], [2.666, 4.777, 22.302], [4.418, 5.891, 22.009], [0.868, 3.118, 19.705], [7.499, 1.717, 18.68], [6.171, 3.405, 23.77], [2.686, 9.739, 20.18], [7.921, 0.644, 22.004], [2.921, 0.804, 16.491], [9.708, 4.589, 20.111], [0.918, 3.366, 21.82], [2.665, 8.656, 23.764], [6.169, 6.216, 23.822], [7.921, 2.111, 23.397], [6.169, 4.778, 22.299], [6.116, 5.609, 17.888], [4.42, 8.616, 21.812], [4.273, 4.634, 18.089], [4.686, 1.731, 18.559], [6.114, 0.375, 17.772], [9.505, 7.283, 19.672], [9.62, 2.088, 19.973], [0.852, 1.599, 18.24], [7.921, 7.363, 23.395], [2.891, 7.269, 19.372], [9.665, 3.403, 23.773], [9.367, 0.678, 18.506], [2.761, 0.599, 18.499], [0.916, 7.364, 23.396], [2.605, 4.574, 20.121], [9.666, 6.212, 23.824], [9.669, 10.025, 22.297], [9.669, 0.96, 23.825], [0.917, 5.892, 22.008], [4.489, 8.493, 19.738], [2.624, 2.062, 19.958], [5.462, 7.18, 16.785], [9.654, 5.796, 18.142], [2.669, 3.406, 23.775], [0.918, 2.11, 23.402], [9.67, 5.349, 16.149], [0.935, 1.668, 15.74], [1.336, 9.561, 17.976], [1.107, 9.987, 14.63], [6.261, 4.602, 16.155], [4.511, 3.142, 15.522], [7.842, 7.186, 17.542], [7.886, 5.0, 14.751], [7.417, 7.215, 14.873], [0.6, 0.679, 11.492], [7.212, 7.986, 12.362], [2.201, 3.57, 15.293], [7.75, 0.569, 14.89], [8.987, 9.431, 14.018], [7.915, 4.677, 18.268], [2.419, 8.63, 16.112], [0.974, 5.367, 14.909], [6.077, 1.419, 16.11], [0.26, 1.86, 13.388], [5.183, 3.547, 13.311]]}, "structure_after_r2SCAN": {"cell_angstrom": [10.5, 10.5, 29.0], "elements": "O Si Si O O Si Si O O Si O O Si O O O O O Si O O O O O O O O O Si O O Si O O O Si Si O O O Si O O O Si O O Si O O Si Si Si O Si O O O O Si O O Si Si Si O Si Si O O O O Hf Hf O Hf Hf O O O Hf Hf O O O O O O O O O O Hf O O O Hf Hf Hf O O O O O O Hf O Hf O O O O O O O O O Hf Hf Hf O O O Hf O O O Hf O O Hf Hf Hf O O Hf O O Hf O O Hf O Hf O La O O O La O Y O Y La O Y O O La Y O O O", "tags": "10001011111010010011000010101010111011110000100001011100011010100010011012111211221212221212222112122111222112121122222121111112121121222211112211111111111111111111", "positions_angstrom": [[10.131, 0.073, 9.843], [2.773, 7.508, 6.057], [5.548, 6.995, 6.861], [3.584, 1.217, 7.802], [2.217, 0.97, 10.251], [3.217, 6.475, 8.567], [9.367, 5.867, 10.356], [6.546, 5.596, 12.665], [4.746, 0.547, 10.118], [9.355, 3.035, 12.99], [8.446, 2.519, 8.997], [2.497, 7.604, 7.656], [6.479, 7.868, 15.916], [8.548, 8.969, 5.899], [0.393, 4.509, 6.635], [-0.101, 8.823, 12.06], [6.854, 7.806, 7.373], [10.115, 5.268, 8.998], [3.501, 1.351, 9.424], [4.881, 8.088, 11.63], [9.142, 8.653, 8.469], [6.147, 5.694, 6.099], [2.276, 0.732, 5.669], [8.913, 0.657, 7.436], [8.327, 4.62, 10.636], [10.33, 0.14, 5.292], [0.228, 7.761, 14.49], [8.212, 4.478, 7.343], [-0.322, 9.049, 13.706], [4.796, 1.503, 5.519], [8.41, 7.116, 10.542], [2.027, 4.667, 6.589], [3.071, 6.647, 10.135], [9.517, 4.621, 13.176], [3.848, 2.929, 9.667], [0.05, 9.358, 8.889], [5.227, 3.684, 9.526], [8.278, 2.656, 14.14], [6.432, 0.399, 12.298], [2.207, 7.812, 12.149], [6.69, 4.342, 6.8], [7.545, 0.778, 5.175], [4.416, 7.71, 5.904], [2.776, 3.269, 6.179], [6.151, 0.819, 10.809], [5.593, 3.934, 7.942], [2.401, 5.958, 5.621], [9.656, 5.201, 7.451], [9.346, 6.672, 6.84], [8.755, 2.314, 11.615], [8.824, 0.057, 5.904], [5.167, 4.87, 12.254], [0.825, 7.721, 11.272], [0.933, 8.297, 9.774], [1.202, 10.078, 5.997], [2.55, 5.073, 8.077], [4.798, 6.534, 8.221], [0.196, 6.222, 11.308], [5.28, 4.875, 10.573], [6.364, 1.635, 5.932], [6.383, 2.622, 10.411], [6.475, 1.238, 7.515], [8.047, 3.094, 10.419], [3.366, 1.736, 6.286], [7.773, 1.135, 8.498], [0.888, 9.844, 7.587], [3.611, 7.146, 11.588], [8.456, 7.984, 7.165], [6.737, 3.186, 5.687], [3.85, 5.824, 12.515], [7.308, 0.282, 9.794], [1.851, 8.677, 5.403], [3.769, 3.343, 19.308], [3.925, 2.126, 22.976], [8.86, 0.829, 16.144], [7.502, 3.365, 19.32], [0.442, 8.454, 19.162], [2.174, 0.978, 23.4], [2.214, 6.46, 15.954], [7.39, 9.787, 17.942], [2.172, 10.044, 21.872], [5.677, 10.042, 21.871], [0.328, 7.014, 17.725], [3.924, 3.379, 21.394], [6.237, 9.465, 15.745], [5.677, 8.669, 23.341], [9.175, 8.668, 23.352], [7.436, 8.631, 21.389], [5.63, 9.758, 19.772], [2.172, 6.23, 23.401], [5.548, 7.167, 19.137], [3.925, 0.655, 21.585], [9.172, 4.788, 21.877], [7.424, 5.907, 21.581], [5.676, 0.977, 23.399], [3.895, 9.653, 17.634], [7.285, 8.321, 19.232], [3.924, 7.377, 22.973], [1.956, 5.747, 17.788], [0.416, 8.631, 21.389], [7.427, 3.381, 21.392], [9.415, 9.838, 19.626], [5.619, 4.248, 19.675], [0.377, 4.432, 17.738], [0.424, 0.658, 21.584], [2.171, 4.79, 21.879], [3.923, 5.904, 21.586], [0.388, 3.129, 19.299], [7.02, 1.754, 18.238], [5.676, 3.419, 23.347], [2.209, 9.773, 19.764], [7.426, 0.658, 21.58], [2.486, 0.929, 16.1], [9.207, 4.615, 19.705], [0.423, 3.38, 21.397], [2.17, 8.67, 23.34], [5.674, 6.229, 23.399], [7.426, 2.125, 22.974], [5.674, 4.791, 21.876], [5.624, 5.631, 17.504], [3.925, 8.629, 21.389], [3.791, 4.652, 17.682], [4.224, 1.74, 18.177], [5.65, 0.395, 17.367], [9.014, 7.321, 19.325], [9.125, 2.129, 19.56], [0.386, 1.581, 17.878], [7.426, 7.377, 22.972], [2.437, 7.275, 19.016], [9.17, 3.417, 23.35], [8.876, 0.691, 18.118], [2.294, 0.636, 18.1], [0.421, 7.378, 22.973], [2.124, 4.592, 19.716], [9.171, 6.225, 23.401], [9.175, 10.039, 21.874], [9.174, 0.974, 23.402], [0.422, 5.905, 21.585], [4.006, 8.518, 19.322], [2.152, 2.091, 19.556], [5.037, 7.224, 16.383], [9.182, 5.828, 17.826], [2.174, 3.42, 23.352], [0.423, 2.124, 22.979], [9.293, 5.448, 15.83], [0.451, 1.788, 15.416], [0.97, 9.536, 17.523], [0.77, 10.22, 14.028], [5.776, 4.633, 15.793], [4.028, 3.157, 15.212], [7.384, 7.231, 17.218], [7.549, 4.961, 14.55], [7.105, 7.224, 14.587], [0.63, 0.62, 11.562], [7.086, 7.963, 12.213], [1.74, 3.748, 15.125], [7.312, 0.641, 14.486], [8.639, 9.494, 13.727], [7.436, 4.695, 17.838], [2.213, 8.758, 15.672], [0.583, 5.528, 14.593], [5.636, 1.449, 15.717], [0.256, 2.25, 13.025], [4.938, 3.51, 13.059]]}, "run_times": ["melt and quench of 2 cells with the learned potential PET-MAD, 64 runs (164 atoms): 2,555 to 6,030 s each on 4 vCPUs (AMD EPYC, Intel Xeon).", "r²SCAN relaxation, 128 runs (164 atoms): 91 to 1,056 s each on 16 vCPUs (AMD EPYC, Intel Xeon).", "HSE06 single point, 4 runs (164 atoms): 394 to 1,043 s each on 16 vCPUs (AMD EPYC, Intel Xeon)."]}